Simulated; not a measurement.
{"material": "P6₃/mmc Re(0001) on Im-3m Ta(110)", "family": "joints between two conductors", "design": {"substrate": "Ta", "film": "Re", "fit": 1}, "method": "One abrupt interface between two stoichiometric slabs in vacuum, at 0 K, with the film strained to the substrate. Indices are on the axes of each space group's standard setting. Each crystal was relaxed beforehand in r²SCAN+rVV10 in VASP. The learned potential PET-MAD ranked its faces and endings, and with D3 chose the arrangement, and but for magnetic metals and some other magnets set the film's thinning and inner displacements and each slab's far face, which DFT holds as they are. r²SCAN+rVV10 in our DFT code (PAW, 480 eV, dipole correction) relaxed up to 6 Å on each side of the interface, and the same atoms of each slab alone, for up to three pairs of endings. The values are those of the pair with the highest work of separation less the cost of its two cuts, which is the potential's less what the bare slabs gain in DFT.", "check_against_measurements": {"summary": "The works were compared with published values for 30 pairs. The 6 pairs of solid elements, whose values rest on estimated surface energies, were 0.27 J/m² off (root mean square), but the 24 of a metal on a carbide, nitride or boride, mostly measured as liquid drops and then raised by 28% (the median by which the solid metals' calculated surface energies exceed their liquids' measured surface tensions), were 1.3 J/m² too high on average, and their differences hardly beat predicting none (1.15 against 1.26 J/m²). The work functions of 41 faces, nearly all of elements, were 0.31 eV off, and 0.11 eV too low on average. Works between other compounds, and the distance, are unchecked. About a fifth of the library was added after this comparison: most of its magnets, ordered alloys and semimetals, every crystal of over 24 atoms, and those with Pr, Nd or a noble gas.", "properties": {"work of separation": {"bar": "missed, with an error in a change of 1.18 J/m², against a bar of 0.45 and 1.44 for predicting no change", "least_change_taken_as_resolved": "1.45 J/m²"}, "contact potential": {"bar": "missed, with an error in a change of 0.41 eV, against a bar of 0.30 and 0.82 for predicting no change", "least_change_taken_as_resolved": "0.45 eV"}}}, "warnings": ["Nothing tests how far the two crystals would react in time, or whether this interface could be grown. Other faces, endings or oxygen contents can give very different values."], "substrate": {"formula": "Ta", "space_group": "Im-3m", "lattice_lengths_A": [3.294, 3.294, 3.294], "face": "(110)", "cells_in_the_ending": 1, "outer_planes_before_relaxing": "Ta, Ta at 2.3 Å", "bare_work_function_eV": 4.96}, "film": {"formula": "Re", "space_group": "P6_3/mmc", "lattice_lengths_A": [2.751, 2.751, 4.448], "face": "(0001)", "cells_in_the_ending": 1, "outer_planes_before_relaxing": "Re, Re at 2.2 Å", "note": "The lattice lengths are the unstrained crystal's, and the bare levels the strained film's.", "bare_work_function_eV": 5.18}, "fit": "6 cells of Re(0001) on 5 of Ta(110), with [11-20] along [1-13], in 38.4 Å² and 61 atoms; the film is strained by −0.2% and −2.2% in the plane and +0.8% along its normal", "values": {"work_of_separation_J_per_m2": 5.65, "shortest_distance_across_A": 2.58, "contact_potential_eV": 0.22}, "standard_errors": {}, "definitions": {"work_of_separation_J_per_m2": "The energy to part the interface into two relaxed slabs, with the film still strained.", "shortest_distance_across_A": "The shortest distance between an atom of the substrate and one of the film.", "contact_potential_eV": "The film's work function less the substrate's, on the bare faces that join."}, "search": ["the learned potential PET-MAD, with D3's dispersion, relaxed 32 placings, and has a work of separation of 5.98 J/m² for this one", "Re ends, before relaxing and in one cell of its face, in Re, Re at 2.2 Å"], "other_endings": [], "bonding": "shortest distance across 2.58 Å (Re–Ta, the film's atom first); contacts within 1.17 times their covalent radii and 0.7 Å of both atoms' shortest: Re–Ta 39.1 per nm² at 2.58–3.25 Å", "structure": {"cell_A": [[0.951, 5.379, 0.0], [-6.656, 2.69, 0.0], [0.0, 0.0, 35.84]], "symbols": "Ta Ta Ta Ta Ta Ta Ta Ta Ta Ta Ta Ta Ta Ta Ta Ta Ta Ta Ta Ta Ta Ta Ta Ta Ta Re Re Re Re Re Re Re Re Re Re Re Re Re Re Re Re Re Re Re Re Re Re Re Re Re Re Re Re Re Re Re Re Re Re Re Re", "substrate_atoms": 25, "positions_from_the_learned_potential_A": [[-3.8, 2.69, 6.57], [-2.85, 4.03, 8.78], [-3.8, 2.69, 11.14], [-2.86, 4.02, 13.47], [-3.71, 2.76, 15.8], [-4.75, 5.38, 6.57], [-3.8, 6.72, 8.78], [-4.75, 5.38, 11.14], [-3.79, 6.74, 13.47], [-4.81, 5.45, 15.77], [-5.7, 8.07, 6.57], [-5.71, 4.03, 8.78], [0.95, 5.38, 11.14], [-5.72, 4.03, 13.47], [-6.64, 2.71, 15.78], [-0.95, 2.69, 6.57], [0.0, 4.03, 8.78], [-0.95, 2.69, 11.14], [0.02, 4.04, 13.47], [-0.93, 2.62, 15.78], [-1.9, 5.38, 6.57], [-1.9, 1.34, 8.78], [-1.9, 5.38, 11.14], [-1.91, 1.33, 13.45], [-1.97, 5.27, 15.74], [-4.92, 3.82, 29.27], [-4.39, 2.34, 27.12], [-4.92, 3.83, 24.85], [-4.39, 2.34, 22.61], [-4.92, 3.82, 20.37], [-4.48, 2.25, 18.21], [-0.32, 2.93, 29.27], [0.2, 1.44, 27.12], [-0.32, 2.93, 24.85], [0.2, 1.44, 22.61], [-0.33, 2.92, 20.35], [-6.37, 4.15, 18.12], [-2.38, 4.72, 29.27], [-1.86, 3.24, 27.12], [-2.38, 4.72, 24.85], [-1.85, 3.24, 22.6], [-2.37, 4.75, 20.39], [-1.89, 3.32, 18.18], [-4.44, 6.51, 29.27], [-3.92, 5.03, 27.12], [-4.44, 6.52, 24.85], [-3.91, 5.03, 22.62], [-4.46, 6.5, 20.39], [-3.85, 4.99, 18.18], [0.15, 5.62, 29.27], [0.68, 4.13, 27.12], [0.16, 5.62, 24.85], [0.67, 4.13, 22.61], [0.16, 5.61, 20.35], [0.61, 4.11, 18.1], [-2.86, 2.03, 29.27], [-1.38, 5.93, 27.12], [-2.86, 2.03, 24.85], [-1.37, 5.93, 22.61], [-2.86, 2.04, 20.4], [-1.3, 6.07, 18.1]], "relaxed_positions_A": [[-3.8, 2.69, 6.57], [-2.85, 4.03, 8.78], [-3.8, 2.69, 11.14], [-2.85, 4.04, 13.46], [-3.74, 2.8, 15.78], [-4.75, 5.38, 6.57], [-3.8, 6.72, 8.78], [-4.75, 5.38, 11.14], [-3.8, 6.76, 13.43], [-4.79, 5.48, 15.78], [-5.7, 8.07, 6.57], [-5.71, 4.03, 8.78], [0.95, 5.38, 11.14], [-5.72, 4.04, 13.44], [-6.65, 2.71, 15.78], [-0.95, 2.69, 6.57], [0.0, 4.03, 8.78], [-0.95, 2.69, 11.14], [0.01, 4.04, 13.44], [-0.93, 2.63, 15.77], [-1.9, 5.38, 6.57], [-1.9, 1.34, 8.78], [-1.9, 5.38, 11.14], [-1.92, 1.33, 13.43], [-1.96, 5.29, 15.81], [-4.91, 3.76, 29.28], [-4.38, 2.28, 27.13], [-4.91, 3.76, 24.86], [-4.39, 2.27, 22.67], [-4.91, 3.77, 20.38], [-4.51, 2.13, 18.16], [-0.31, 2.86, 29.28], [0.21, 1.38, 27.13], [-0.31, 2.87, 24.86], [0.21, 1.38, 22.66], [-0.33, 2.84, 20.35], [-6.36, 4.09, 18.12], [-2.38, 4.66, 29.28], [-1.85, 3.17, 27.13], [-2.37, 4.66, 24.86], [-1.85, 3.17, 22.66], [-2.36, 4.7, 20.37], [-1.91, 3.27, 18.17], [-4.44, 6.45, 29.28], [-3.91, 4.96, 27.13], [-4.43, 6.45, 24.86], [-3.91, 4.97, 22.65], [-4.45, 6.46, 20.38], [-3.86, 4.91, 18.19], [0.16, 5.55, 29.28], [0.69, 4.07, 27.13], [0.16, 5.56, 24.86], [0.68, 4.07, 22.66], [0.18, 5.54, 20.36], [0.57, 4.06, 18.12], [-2.85, 1.97, 29.28], [-1.37, 5.86, 27.13], [-2.85, 1.97, 24.86], [-1.37, 5.87, 22.66], [-2.87, 1.99, 20.39], [-1.29, 6.04, 18.19]], "largest_force_eV_per_A": 0.048}, "run_times": ["structure search with the learned potential PET-MAD and D3 (61 atoms): 130 s on 16 vCPUs (AMD EPYC).", "r²SCAN+rVV10 relaxation of a slab in our DFT code, 3 runs (25 to 61 atoms): 51 to 137 s each on 16 vCPUs (AMD EPYC, Intel Xeon).", "r²SCAN+rVV10 single point of a slab in our DFT code, 3 runs (25 to 61 atoms): 19 to 160 s each on 16 vCPUs (AMD EPYC, Intel Xeon)."]}